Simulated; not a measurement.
{"formula": "CeCoGe2", "space_group": "Cmcm", "property": "relaxed structure and formation energy", "method": {"name": "r²SCAN", "program": "dft", "known_error": "On magnetic metals in our tests, it missed measured formation enthalpies by 0.08 eV per atom and volumes by 2% on average."}, "notes": ["A learned potential took the relaxation's first steps, and DFT finished it. No distortion of lower symmetry was looked for, except any that an order of spins or orbitals brings, so the crystal may be unstable against one.", "The hull is built from a list of measured and predicted phases of these elements, in the same method. Most of those were relaxed by a learned potential and then loosely by DFT, which in a few left the potential's cell as it was.", "In our tests the cohesive energies of 22 transition metals missed by 0.4 eV per atom on average, and a compound carries its elements' errors in proportion.", "The states at the Fermi level are averaged over about 0.1 eV.", "A label such as Ge1 counts that element's sites, in the structure's order.", "The formation energy is relative to fcc Ce, ferromagnetic fcc Co (lower in r²SCAN than its usual form) and diamond Ge.", "Our list of phases has no other structure of this formula, so none was compared.", "r²SCAN leaves the 4f electron of trivalent Ce at the Fermi level, which can make an insulator a metal. A partly filled 4f shell has several states in r²SCAN, and a calculation can end in one that is up to 0.1 eV per atom above the lowest. r²SCAN puts the magnetic metals Cr, Fe and Co too low in energy beside many of their compounds, so one that has been made can seem unstable, most of all where that element is among its competing phases. In our tests, the formation energies of CoSb, Co₂P, Zr₂Co, HfCo₂, FeGe, FeSi and Cr₃Si lay about 0.1 to 0.2 eV per atom above measured ones, but those of Pt's alloys with Cr or Fe (CrPt₃, FePt, FePt₃ and Fe₃Pt) lay about as far below.", "r²SCAN can give a metal moments that are too large, or that the real one lacks, and can choose the wrong order.", "The moment on Ce is the spin alone, without the orbital moment, which opposes the spin and is usually larger."], "caution": "Some of these results are doubtful; see the notes after them.", "structure": {"cell": {"a": 4.22, "b": 16.799, "c": 4.18}, "sites": [["Ce", "4c", 0, 0.1103, 0.25], ["Co", "4c", 0, 0.3197, 0.25], ["Ge", "4c", 0, 0.4564, 0.25], ["Ge", "4c", 0, 0.7501, 0.25]], "relaxed_in": "r²SCAN", "before_relaxation": {"source": "a calculated one from the Materials Project", "space_group": "Cmcm", "cell": {"a": 4.168, "b": 16.608, "c": 4.156}, "sites": [["Ce", "4c", 0, 0.1115, 0.25], ["Co", "4c", 0, 0.3195, 0.25], ["Ge", "4c", 0, 0.4564, 0.25], ["Ge", "4c", 0, 0.7502, 0.25]]}}, "values": {"formation_energy_eV_per_atom": -0.632, "energy_above_hull_meV_per_atom": 0, "cohesive_energy_eV_per_atom": 4.75, "band_gap_eV": 0.0, "states_at_fermi_level_per_eV_per_atom": 0.83, "unenhanced_sommerfeld_coefficient_mJ_per_K2_per_mol_of_atoms": 1.95, "density_g_per_cm3": 7.72, "volume_Å3_per_atom": 18.52, "magnetic_order": "antiferromagnetic", "kind_of_order_is_decided_in_this_method": true, "net_moment_μB_per_formula_unit": 0.0, "dimensions_of_bonding": 3, "is_polar": false, "nearest_neighbours_Å": {"Co–Ge": 2.3, "Ce–Ge": 3.14}, "neighbours": {"Ce": "10 Ge at 3.14 to 3.34 Å and 4 Co at 3.19 Å", "Co": "5 Ge (1 at 2.30, 2 at 2.40 and 2 at 2.41 Å) and 4 Ce at 3.19 Å", "Ge1": "1 Co at 2.30 Å, 2 Ge at 2.55 Å and 6 Ce (4 at 3.17 and 2 at 3.34 Å)", "Ge2": "4 Co (2 at 2.40 and 2 at 2.41 Å), 4 Ge at 2.97 Å and 4 Ce (2 at 3.14 and 2 at 3.16 Å)"}, "shortest_distances_of_other_pairs_Å": {"Co–Co": 3.78}, "lowest_mixture_of_other_formulas": [{"formula": "Ce4Co3Ge8", "space_group": "Pmm2", "share_of_atoms": 0.75, "formation_energy_eV_per_atom": -0.638, "structure_is_by_analogy": true}, {"formula": "CeCo2Ge2", "space_group": "I4/mmm", "share_of_atoms": 0.25, "formation_energy_eV_per_atom": -0.538, "structure_is_from": "the Materials Project"}], "energy_above_that_mixture_meV_per_atom": -19}, "measured": ["Measurements find no magnetic order, down to 0.02 K, by electrical resistivity, on a single crystal (with about 4% of the cobalt missing; Garmroudi et al., arXiv:2603.13111, 2026).", "The measured Sommerfeld coefficient is about 120 mJ/K² per mole of formula units, with about 4% of the cobalt missing, below 10 K, from the heat capacity, on a single crystal (Garmroudi et al., arXiv:2603.13111, 2026).", "Measured: Sommerfeld coefficient 30 mJ/(K² mol of atoms) (roughly, with about 4% of the cobalt missing, below 10 K, from the heat capacity, on a single crystal)."], "notes_on_the_results": {"notes": ["The relaxed crystal is itself among the listed phases, one from the Materials Project, and the Materials Project or the COD lists a sample in its space group.", "In its magnetic order, a distortion strains the crystal by up to 0.3% and shifts atoms by up to 0.02 Å, which is averaged out in the structure that is given."]}, "run_times": {"relaxation_and_ground_state": ["r²SCAN single point, 7 runs (8 atoms): from 24 s (320 k-points, light settings) to 2.7 min (320 k-points, spin-polarised, light settings) on 4 vCPUs (AMD EPYC), summing to 11 min.", "r²SCAN single point, 10 runs (spin-polarised): from 38 s (16 atoms, 160 k-points, light settings) to 9.4 min (16 atoms, 350 k-points) on 16 vCPUs (AMD EPYC), summing to 24 min.", "r²SCAN relaxation, 2 runs (8 atoms, spin-polarised): 73 s (270 k-points, 6 steps) and 94 s (280 k-points, 7 steps) on 16 vCPUs (AMD EPYC).", "r²SCAN relaxation (16 atoms, 147 k-points, spin-polarised, 6 steps): 22 min on 32 vCPUs (AMD EPYC).", "r²SCAN relaxation, with its SCF unconverged (16 atoms, 147 k-points, spin-polarised): 6.3 min on 16 vCPUs (AMD EPYC).", "r²SCAN single point with band energies (16 atoms, 350 k-points, bands at 412 k-points, spin-polarised): 9.0 min on 16 vCPUs (AMD EPYC).", "Together these used 24 vCPU-hours."]}}